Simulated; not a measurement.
{"formula": "CsGeClF2", "space_group": "P2_1/m", "property": "refractive index and optical absorption", "method": {"name": "r²SCAN+rVV10 by independent particles, moved to HSE06's gap, without excitons, local fields, phonons or spin–orbit coupling", "program": "dft", "known_error": "In our tests on 54 crystals with direct gaps over 1.2 eV, it missed the refractive index measured below the gap by 3% on average, while Abbe numbers were about a quarter too high, and absorption near the edge was often only half the measured."}, "notes": ["The onsets rest on HSE06's gap, which is too narrow in such halides, and leave out excitons, which lower a real edge and so take back part of that error. In our tests on five, that gap lay from 1.5 eV under the measured edge of absorption to 0.3 above it.", "Coordinates of k are in the reciprocal axes of the conventional cell.", "The remaining notes are on the crystal's structure and ground state.", "The gap of a halide in r²SCAN+rVV10 is typically 25 to 35% too narrow, by our tests."], "values": {"refractive_index_at_long_wavelengths": 1.71, "electronic_permittivity": 2.91, "refractive_index_at_589_nm": 1.75, "refractive_index_at_589_nm_by_polarisation": {"perpendicular to the ab plane": 1.63, "along b": 1.69, "along a": 1.91}, "birefringence_at_long_wavelengths": 0.235, "birefringence_at_589_nm": 0.28, "abbe_number": 24, "onset_of_direct_absorption_at_1_per_μm_eV": 4.48, "onset_above_band_gap_eV": 0.0, "onset_of_direct_absorption_at_10_per_μm_eV": 4.94, "direct_absorption_at_589_nm_per_μm": 0, "efficiency_of_an_ideal_solar_cell_0.5_μm_thick_by_direct_absorption_percent": 0.0}, "structure": {"cell": {"a": 5.467, "b": 6.236, "c": 7.655, "beta": 106.78}, "sites": [["Cs", "2e", 0.1891, 0.25, 0.331], ["Ge", "2e", 0.3873, 0.25, 0.8763], ["Cl", "2e", 0.815, 0.25, 0.8552], ["F", "4f", 0.2933, 0.0385, 0.7033]], "relaxed_in": "r²SCAN+rVV10", "starting_structure": "a calculated one, made by putting other elements into a structure from the Materials Project or the Crystallography Open Database and relaxing it with the learned potential PET-OMat"}, "ground_state": {"method": "r²SCAN+rVV10", "program": "dft", "energy_above_hull_meV_per_atom": 61, "magnetic_order": "none"}, "notes_on_the_results": {"notes": ["Every transition is moved up by 0.62 eV, which makes the least direct gap 4.48 eV, as in HSE06. That is also its band gap.", "The transition across r²SCAN+rVV10's least direct gap, at the zone-boundary point k = (0.5, 0, −0.5), is allowed: its Kane energy 2|p|²/m is 1.11 eV, as a mean over polarisations.", "Some polarisation reaches 1 per μm at 4.48 eV, and at 5.27 eV all of them do, a spread of 0.79 eV. The first polarisation lies along b and the last nearly perpendicular to the ab plane, 90° apart.", "Up to 11 eV, the mean ε₂, smoothed by 0.1 eV, has peaks of 4.0 at 5.1 eV and 2.3 at 9.9 eV."]}, "run_times": {"this_property": ["HSE06 single point with band energies (10 atoms, 24 k-points, bands at 3 k-points): 7 s on 16 vCPUs (AMD EPYC).", "r²SCAN+rVV10 single point with independent-particle optics (10 atoms, 72 k-points, 36-point k-mesh for the optics, 90 bands, k·p interpolation between the k-points): 26 s on 4 vCPUs (AMD EPYC).", "r²SCAN+rVV10 single point with independent-particle optics (10 atoms, 72 k-points, 1 k-point for the optics, 24 empty bands): 19 s on 4 vCPUs (AMD EPYC).", "Together these used 4.9 vCPU-minutes."]}}